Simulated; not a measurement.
{"formula": "Ra2YO3Cl", "space_group": "P4/nmm", "property": "spin–orbit splittings at the band edges", "method": {"name": "r²SCAN with spin–orbit coupling", "program": "dft", "known_error": "In our tests on 11 semiconductors with no atom heavier than tellurium, r²SCAN's split-off energies were typically 5% under the measured ones (in Carrier and Wei, arXiv:cond-mat/0403409), while its gaps are usually too narrow, and its spin splittings have had only one test against measurement (Sakano et al., arXiv:1205.3005)."}, "notes": ["The bands, and so the gap, were made self-consistent with spin–orbit coupling, with no atom moved.", "The crystal has an inversion, which with time reversal keeps every level twofold, so no band's spins are split.", "The remaining notes are on the crystal's structure and ground state.", "Nearly all the compounds of Ra from which the hull is built are copies of like elements' compounds, so a missing competing phase is likelier than usual.", "The gap in r²SCAN is typically 20 to 30% too narrow, by our tests."], "structure": {"origin_choice": 2, "cell": {"a": 4.453, "c": 15.28}, "sites": [["Ra", "2c", 0.25, 0.25, 0.0953], ["Ra", "2c", 0.25, 0.25, 0.3532], ["Y", "2c", 0.25, 0.25, 0.7822], ["O", "2c", 0.25, 0.25, 0.9225], ["O", "4f", 0.75, 0.25, 0.2395], ["Cl", "2c", 0.25, 0.25, 0.5773]], "relaxed_in": "r²SCAN", "starting_structure": "a guess, made by putting other elements into another crystal's structure, with its cell estimated from like compounds, by learned potentials and a fit to DFT's volumes"}, "values": {"r²SCAN_gap_without_the_coupling_eV": 4.02, "r²SCAN_gap_with_the_coupling_eV": 4.02, "valence_top_at": "Γ", "conduction_bottom_at": "Γ", "valence_spin_splitting_meV": 0, "valence_spin_splitting_coefficient_α_eV_Å": 0, "conduction_spin_splitting_meV": 0, "conduction_spin_splitting_coefficient_α_eV_Å": 0}, "ground_state": {"method": "r²SCAN", "program": "dft", "energy_above_hull_meV_per_atom": 0, "magnetic_order": "none"}, "notes_on_the_results": {"notes": ["Without the coupling, neither edge is a threefold level that lies clear of the other bands, so no split-off energy is given."]}, "run_times": {"this_property": ["r²SCAN+SOC single point with band energies (14 atoms, 32 k-points, with a search for the band edges over many further k-points): 4.0 min on 16 vCPUs (Intel Xeon)."]}}